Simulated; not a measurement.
{"formula": "ScAl3", "space_group": "Pm-3m", "property": "phonon spectrum", "method": {"name": "harmonic phonons by finite displacements in r²SCAN", "program": "The DFT code for the forces and phonopy 4.13 for the interpolation, with our own scripts for the force constants and sums", "known_error": "In our tests on crystals that r²SCAN makes metals without moments, the entropy at 298 K was typically 2% from the measured one and at worst 13% too low (13 crystals), the highest optical frequency at Γ, without any longitudinal shift, typically 4% and at worst 14% (14), and the zone's boundary wasn't tested."}, "notes": ["The force constants are from frozen waves at 10 distinct wavevectors, on a superlattice that is at least 16 Å across.", "The electrons are smeared by 0.15 eV, which weakens any anomaly that comes from the Fermi surface.", "The sums over the modes are given whether or not the crystal survives to each temperature, and leave out anharmonicity, thermal expansion and the electrons' part.", "The k-points can move a metal's low modes far: in our tests a denser mesh raised one by half in one metal, and made a large imaginary one real in another.", "An instability that the Fermi surface causes between the calculated wavevectors could be missed, as could a weak one to a uniform strain.", "The Debye temperature is that of a Debye spectrum with the same mean frequency, and can lie far from the usual one, which rests on the sound waves.", "The dispersion's lines are in the reciprocal axes of the conventional cell, and run from Γ up to the wave that doubles the primitive cell. A point with * is interpolated, which is least sure for the lowest branches, and can make a real mode imaginary."], "caution": "The crystal's structure or ground state is in some doubt; see the notes after the results.", "values": {"has_imaginary_modes": false, "highest_frequency_cm-1": 352, "optical_frequencies_at_gamma_cm-1": [245, 245, 245, 268, 268, 268, 346, 346, 346], "frequencies_at_zone_boundary_cm-1": {"R": [156, 156, 186, 186, 186, 247, 247, 247, 277, 352, 352, 352], "M": [175, 193, 193, 230, 236, 256, 260, 260, 260, 311, 322, 322], "X": [183, 183, 194, 194, 240, 243, 278, 288, 292, 292, 323, 323]}, "dispersion_cm-1": {"(ζ, 0, 0)": {"ζ = 0": [0, 0, 0, 245, 245, 245, 268, 268, 268, 346, 346, 346], "ζ = 1/8*": [51, 51, 80, 244, 245, 245, 269, 269, 272, 343, 344, 344], "ζ = 1/4": [101, 101, 151, 239, 239, 242, 274, 274, 279, 329, 339, 339], "ζ = 3/8*": [148, 148, 208, 220, 220, 241, 285, 285, 285, 303, 330, 330], "ζ = 1/2": [183, 183, 194, 194, 240, 243, 278, 288, 292, 292, 323, 323]}, "(ζ, ζ, 0)": {"ζ = 0": [0, 0, 0, 245, 245, 245, 268, 268, 268, 346, 346, 346], "ζ = 1/8*": [67, 73, 114, 238, 246, 248, 268, 269, 275, 338, 343, 344], "ζ = 1/4": [123, 141, 210, 217, 240, 246, 266, 267, 292, 317, 328, 334], "ζ = 3/8*": [164, 196, 200, 210, 242, 250, 259, 262, 296, 302, 317, 325], "ζ = 1/2": [175, 193, 193, 230, 236, 256, 260, 260, 260, 311, 322, 322]}, "(ζ, ζ, ζ)": {"ζ = 0": [0, 0, 0, 245, 245, 245, 268, 268, 268, 346, 346, 346], "ζ = 1/8*": [84, 84, 138, 237, 237, 256, 268, 273, 273, 331, 343, 343], "ζ = 1/4": [150, 150, 212, 212, 241, 250, 262, 269, 269, 302, 336, 336], "ζ = 3/8*": [172, 172, 190, 190, 199, 251, 251, 253, 277, 332, 346, 346], "ζ = 1/2": [156, 156, 186, 186, 186, 247, 247, 247, 277, 352, 352, 352]}}, "density_of_states": {"bin_width_cm-1": 20, "percent_of_modes": [0, 0, 0, 0, 1, 1, 2, 3, 7, 10, 9, 9, 11, 17, 7, 7, 14, 3]}, "mean_frequency_cm-1": 249, "mean_frequency_by_element_cm-1": {"Sc": 244, "Al": 251}, "debye_temperature_of_the_mean_frequency_K": 478, "widest_gap_cm-1": 0, "zero_point_energy_meV_per_atom": 46.3, "vibrational_free_energy_meV_per_atom": {"50 K": 46, "100 K": 45, "200 K": 35, "298 K": 16, "600 K": -83, "1000 K": -273}, "vibrational_entropy_J_per_K_mol_atoms": {"50 K": 0.5, "100 K": 4.2, "200 K": 14.5, "298 K": 22.8, "600 K": 39.1, "1000 K": 51.6}, "isochoric_heat_capacity_J_per_K_mol_atoms": {"50 K": 1.9, "100 K": 9.9, "200 K": 19.1, "298 K": 22.0, "600 K": 24.2, "1000 K": 24.7}, "isochoric_specific_heat_at_298_K_J_per_g_K": 0.7, "mean_on_site_force_constant_N_per_m": {"Sc": 170, "Al": 105}, "rms_displacement_along_one_axis_at_298_K_Å": {"Sc": 0.065, "Al": 0.078}, "rms_displacement_along_one_axis_at_0_K_Å": {"Sc": 0.041, "Al": 0.052}}, "structure": {"cell": {"a": 4.086}, "sites": [["Sc", "1a", 0, 0, 0], ["Al", "3c", 0, 0.5, 0.5]], "relaxed_in": "r²SCAN", "starting_structure": "a calculated one from the Materials Project"}, "ground_state": {"method": "r²SCAN", "program": "dft", "energy_above_hull_meV_per_atom": 0, "magnetic_order": "none"}, "notes_on_the_results": {"notes": ["The zone's boundary is listed only where a wave doubles the cell. The softest mode there has 100% of its kinetic energy on Al. Al moves furthest.", "The spectrum has no gap wider than 6 cm⁻¹.", "The remaining notes are on the crystal's structure and ground state.", "Learned potentials relaxed some other structures of this formula and put them higher, and DFT didn't calculate them, so one may still be lower."]}, "run_times": {"this_property": ["r²SCAN single point (4 atoms, 2,048 k-points): 4 s on 4 vCPUs (AMD EPYC).", "r²SCAN single point, 17 runs: from 15 s (8 atoms, 1,024 k-points) to 45 s (16 atoms, 512 k-points) on 16 vCPUs (AMD EPYC), summing to 8.3 min.", "phonopy, phonon spectrum and thermal properties from given force constants (4 atoms): 2 s on 4 vCPUs (AMD EPYC).", "phonopy, phonon density of states from given force constants (4 atoms): 2 s on 4 vCPUs (AMD EPYC).", "phonopy, phonon dispersion from given force constants (4 atoms): 2 s on 4 vCPUs (AMD EPYC).", "Together these used 2.2 vCPU-hours."]}}